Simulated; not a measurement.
{"formula": "AgBiOTe", "space_group": "P4/nmm", "property": "electric field gradients and quadrupole couplings", "method": {"name": "r²SCAN", "program": "dft", "known_error": "In our tests on 74 crystals, 83 quadrupole couplings of various elements lay typically 10% from the measured ones, and within 25% four times in five, though small ones can be far off."}, "notes": ["The gradients are for atoms at rest. Vzz is the tensor's principal value of largest size. A coupling is the size of eQVzz/h, for the isotope's tabulated quadrupole moment Q (Stone, IAEA, INDC(NDS)-0833, 2021, and for Bi arXiv:2503.19488). The gradients are calculated with harder PAW data than usual, which can change the gradients at elements other than Bi by about a tenth.", "Spin–orbit coupling is left out, which can move the gradients at and beside Bi and Te. In our tests it moved some heavy elements' by next to nothing, and Bi's in Bi₂Se₃ by over half.", "The remaining notes are on the crystal's structure and ground state.", "The ground state's two gaps alone don't show whether spin–orbit coupling has inverted the bands.", "r²SCAN puts Cu's and Ag's filled d levels too high, so such a compound's gap is typically 0.6 to 1.1 eV too narrow, and can close.", "With spin–orbit coupling a gap in r²SCAN is usually too narrow, unless the bands are inverted, so it needn't be nearer the real one than the gap without."], "structure": {"origin_choice": 2, "cell": {"a": 4.094, "c": 10.139}, "sites": [["Ag", "2a", 0.75, 0.25, 0], ["Bi", "2c", 0.25, 0.25, 0.3823], ["O", "2b", 0.75, 0.25, 0.5], ["Te", "2c", 0.25, 0.25, 0.7968]], "relaxed_in": "r²SCAN", "starting_structure": "a calculated one, made by putting other elements into a structure from the Materials Project or the Crystallography Open Database and relaxing it with the learned potential PET-OMat"}, "values": {"sites": {"Ag": {"Vzz_1e21_V_per_m2": -1.81, "asymmetry": 0.0}, "Bi": {"Vzz_1e21_V_per_m2": -7.69, "asymmetry": 0.0, "Vzz_axis": "along c", "isotope": "209Bi", "quadrupole_coupling_size_MHz": 78.5, "highest_NQR_line_MHz": 13.1}, "O": {"Vzz_1e21_V_per_m2": -2.1, "asymmetry": 0.0, "isotope": "17O", "quadrupole_coupling_size_MHz": 1.3, "highest_NQR_line_MHz": 0.39}, "Te": {"Vzz_1e21_V_per_m2": 20.5, "asymmetry": 0.0}}}, "ground_state": {"method": "r²SCAN", "program": "dft", "energy_above_hull_meV_per_atom": 13, "magnetic_order": "none"}, "notes_on_the_results": {"notes": ["By Löwdin's projections, Bi's p orbital along the axis of Vzz holds 0.65 electrons, and the two across it 0.61 each on average. These counts move charge from anions to cations, so they compare only between sites with like neighbours, and to about 0.03 electron. In our tests an imbalance of under 0.2 electron followed the gradient poorly."]}, "run_times": {"this_property": ["r²SCAN single point with electric field gradients (8 atoms, 256 k-points, 800 eV cutoff): 17 s on 4 vCPUs (AMD EPYC).", "r²SCAN single point (8 atoms, 256 k-points): 10 s on 4 vCPUs (AMD EPYC).", "Together these used 1.8 vCPU-minutes."]}}